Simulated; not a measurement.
{"conductor": "Ru (hcp)", "grain_boundary": "asymmetric 22° boundary (10 -9 -1 7)/(5 -11 6 7)", "guest": "O", "series": ["One O atom in each repeat of the asymmetric 22° boundary (10 -9 -1 7)/(5 -11 6 7) of Ru (hcp)"], "method_of_the_energies": "Plane-wave PAW DFT in our DFT code, at 0 K, without vibrations or spin–orbit coupling. The periodic cell has 272 atoms, and two boundaries about 16 Å apart, which an inversion makes alike. r²SCAN relaxed its atoms (to 0.015 eV/Å, on a coarser mesh, and without the program's test for saddles) and its third vector. The energies are single points on a mesh of 18 k-points in the whole zone, in a single layer along the normal, with a Gaussian smearing of 0.15 eV extrapolated to none, and with the search for lower electronic states on. Those in PBEsol and RPBE are on r²SCAN's structures, scaled evenly to each method's own bulk volume. The plane waves fade out smoothly around 540 eV in r²SCAN, 510 eV in PBEsol and 510 eV in RPBE. The segregation energy is the cost of moving the guest to the boundary from the perfect crystal, so a negative one favours the boundary. In the perfect crystal the guest has the lowest of 3 forms that r²SCAN relaxed, in holes that a learned potential proposed or in an atom's place. That cell is fixed, and has 144 sites and 66 k-points. Any of the host's atoms that are gained or lost count at the bulk's energy. The clean boundary has the same cutoffs and k-points.", "method_of_the_resistance": "Landauer transmission at zero bias between two semi-infinite perfect crystals, from plane-wave PAW DFT in our DFT code, in r²SCAN, PBEsol and LAK (the meta-GGA of Lebeda, Aschebrock and Kümmel), all on one structure. The junction's potential comes from a slab of 400 atoms, with about 15 Å or more of each crystal, k-points that span 38 Å or more, a Gaussian smearing of 0.1 eV and no search for lower electronic states. Each crystal's potential comes from a bulk run of its own. The plane waves fade out smoothly around 540 eV in r²SCAN, 510 eV in PBEsol and 570 eV in LAK. The conductance per area, G, is averaged over the electrons' energies at 300 K, with the atoms at rest, and is summed over 50 inequivalent k-points in r²SCAN, on a fixed mesh of 12×8. With G₁ and G₂ the perfect crystals' ballistic conductances, the specific resistance is 1/G − (1/G₁ + 1/G₂)/2, a formula that takes the arriving electrons' directions to be randomised. 1 fΩ m² is 10⁻¹⁵ Ω m². The junction is one boundary of the periodic cell, cut midway to the next on each side, and not relaxed again. The program's second, refined self-consistent run was left out.", "structure_found_by": "The clean boundary is the lowest that r²SCAN relaxed after a search on learned potentials. The learned potential PET-MAD relaxed one O atom in each of 159 of the boundary's holes, which gave 136 unlike sites that lie within 4 Å of its plane and beside a disturbed atom. This series takes that potential's three lowest, and others spread evenly over its ranks. This one was number 129 from the lowest, and r²SCAN relaxed it, with no annealing. The guests repeat with the cell.", "tests": "For three lone O and C atoms at such boundaries in Ru and Cu, finer meshes at the boundary changed the segregation energy by at most 0.025 eV (2.5%). A finer sum over k-points, with 15 Å of each crystal in place of 11, changed the added resistance by at most 3% of itself. Thicker grains weren't tested with a guest. Without one, grains about 1.7 times as thick changed the resistance by 7% in MoSi2, by 4% in Cu and by under 2% in seven other conductors. On 15 ordered grain boundaries in 11 conductors, 25 Å of each crystal in the slab changed the resistance by at most 0.5%. As a second code, SIESTA with TBtrans repeated 21 of our smaller general boundaries and faults in PBEsol, on the same structures and by the same formula. Of those, 9 had guests, and all were drawn at random. Our DFT code's whole resistance differed from SIESTA's by a median 0.9%, and by at most 19%.", "lab_check": "We found no usable measurement of what a known amount of an impurity adds to a boundary's resistance. On elemental metals' clean boundaries this method missed its lab check, as in earlier studies, since real polycrystals resisted up to several times as much. These energies haven't been compared with measurements.", "geometry": {"chosen": "At random, from the boundaries with unlike planes on the two sides that fit a small periodic cell, are turned by over 15° and lie over 10° from a symmetric one. It stands for a general boundary, but isn't a draw from a real film's.", "lower grain": {"plane": "(10 -9 -1 7)", "along_x": "[-1 -4 5 -3]"}, "upper grain": {"plane": "(5 -11 6 7)", "along_x": "[-4 -1 5 -3]"}, "disorientation_deg": 22, "that_smallest_equivalent_rotation's_axis_from_the_boundary's_normal_deg": 68, "largest_strain_of_either_grain_in_the_plane_percent": 0.0, "r²SCAN_lattice_constants_A": [2.704, 2.704, 4.262]}, "doubts": ["Some of these results are doubtful; see the notes after them."], "guests_per_nm2": 0.84, "segregation_energy_eV": {"r²SCAN": -0.37, "PBEsol": -0.34, "RPBE": -0.33}, "resistance": {"r²SCAN": {"specific_resistance_fOhm_m2": 0.723, "conductance_per_fOhm_m2": 0.7396, "perfect_crystal's_ballistic_conductance_per_fOhm_m2": {"lower grain": 1.57, "upper grain": 1.61}, "percent_of_channels_reflected": {"lower grain": 52.9, "upper grain": 54.0}, "percent_that_must_reflect_for_want_of_a_channel_at_the_same_wavevector_of_this_cell": {"lower grain": 2.0, "upper grain": 4.0}, "change_in_the_resistance_on_every_other_k_point_percent": 0.0}, "PBEsol": {"specific_resistance_fOhm_m2": 0.727, "conductance_per_fOhm_m2": 0.7353, "perfect_crystal's_ballistic_conductance_per_fOhm_m2": {"lower grain": 1.56, "upper grain": 1.6}, "percent_of_channels_reflected": {"lower grain": 52.9, "upper grain": 54.0}, "percent_that_must_reflect_for_want_of_a_channel_at_the_same_wavevector_of_this_cell": {"lower grain": 2.0, "upper grain": 5.0}, "change_in_the_resistance_on_every_other_k_point_percent": 0.0}, "LAK": {"specific_resistance_fOhm_m2": 0.727, "conductance_per_fOhm_m2": 0.7378, "perfect_crystal's_ballistic_conductance_per_fOhm_m2": {"lower grain": 1.57, "upper grain": 1.61}, "percent_of_channels_reflected": {"lower grain": 53.1, "upper grain": 54.2}, "percent_that_must_reflect_for_want_of_a_channel_at_the_same_wavevector_of_this_cell": {"lower grain": 2.0, "upper grain": 4.0}, "change_in_the_resistance_on_every_other_k_point_percent": 0.3}}, "its_range_across_methods_as_percent_of_their_mean": 0.6, "resistivity_that_one_such_boundary_across_a_line_every_10_nm_would_add_uOhm_cm": {"r²SCAN": 7.23, "PBEsol": 7.27, "LAK": 7.27}, "the_clean_boundary": {"r²SCAN_energy_J_m2": 2.03, "specific_resistance_fOhm_m2": {"r²SCAN": 0.662, "PBEsol": 0.668, "LAK": 0.664}}, "added_resistance": {"fOhm_m2": {"r²SCAN": 0.061, "PBEsol": 0.06, "LAK": 0.063}, "as_percent_of_the_clean": {"r²SCAN": 9.1, "PBEsol": 8.9, "LAK": 9.5}, "agreement": "Every method has the resistance rise.", "fOhm_m2_on_every_other_k_point": {"r²SCAN": 0.063, "PBEsol": 0.062, "LAK": 0.066}}, "the_boundary": {"about": "In r²SCAN, against the perfect crystal with as many atoms. An atom is disturbed if its dozen or so nearest neighbours lie, as a root mean square, over 0.26 Å from their places on either side. Those counts, the distances and the holes are of the host's atoms alone. A guest's neighbours reach to 1.25 times its shortest bond to another element, allowing for the atoms' sizes.", "guests": [{"height_over_the_boundary's_plane_A": 1.6, "neighbours_A": [["Ru", 1.9], ["Ru", 1.91], ["Ru", 1.92], ["Ru", 1.93]], "Voronoi_volume_A3": 10.0, "Bader_charge_e": -0.98}], "the_guest_in_the_bulk": {"sort": "an added atom", "neighbours_A": [["Ru", 1.88], ["Ru", 1.91], ["Ru", 1.91], ["Ru", 1.91]], "Voronoi_volume_A3": 9.9, "Bader_charge_e": -0.98}, "farthest_that_a_host_atom_moved_A": 0.46, "with_the_guests": {"repeat's_area_A2": 118.5, "excess_volume_A3_per_A2": 0.32, "disturbed_atoms_per_nm2": 32.9, "thickness_of_their_layer_A": 6.1, "change_in_pairs_within_3.24_A_per_nm2": {"Ru–Ru": -14.3}, "shortest_distances_A": {"Ru–Ru": {"here": 2.37, "in_the_bulk": 2.64}}, "roomiest_hole's_distance_to_its_atoms_A": {"here": 2.12, "in_the_bulk": 1.89}}, "clean": {"repeat's_area_A2": 118.5, "excess_volume_A3_per_A2": 0.27, "disturbed_atoms_per_nm2": 32.1, "thickness_of_their_layer_A": 5.0, "change_in_pairs_within_3.24_A_per_nm2": {"Ru–Ru": -13.5}, "shortest_distances_A": {"Ru–Ru": {"here": 2.38, "in_the_bulk": 2.64}}, "roomiest_hole's_distance_to_its_atoms_A": {"here": 2.12, "in_the_bulk": 1.89}}}, "structure": {"repeat_in_the_plane_A": [[8.3278, 0.0, 0.0], [3.4715, 14.2352, 0.0]], "lower_crystal": {"fills_the_heights_below_A": 0.0, "vectors_A": [[-8.3278, 0.0, 0.0], [-3.4715, -14.2352, 0.0], [-2.1951, 1.5626, 0.2277]], "atoms_A": [["Ru", 7.104, 7.653, -0.095], ["Ru", 6.452, 6.411, 2.144]]}, "atoms_between_A": [["Ru", 4.683, 6.593, 0.11], ["Ru", 4.901, 9.238, 0.132], ["Ru", 2.498, 8.151, 0.321], ["Ru", 2.723, 10.793, 0.365], ["Ru", 8.655, 9.705, 0.529], ["Ru", 8.855, 12.346, 0.572], ["Ru", 6.451, 11.283, 0.768], ["Ru", 6.652, 13.9, 0.818], ["Ru", 4.238, 12.844, 1.017], ["Ru", 0.971, 1.232, 1.048], ["Ru", 6.905, 0.151, 1.242], ["Ru", 7.121, 2.777, 1.299], ["Ru", 4.712, 1.714, 1.459], ["Ru", 4.909, 4.342, 1.475], ["Ru", 2.493, 3.283, 1.693], ["Ru", 2.71, 5.928, 1.736], ["Ru", 8.639, 4.849, 1.932], ["Ru", 8.862, 7.509, 1.977], ["Ru", 6.451, 6.399, 2.104], ["Ru", 6.684, 9.036, 2.12], ["Ru", 4.27, 7.983, 2.365], ["Ru", 4.475, 10.628, 2.42], ["Ru", 10.403, 9.553, 2.643], ["Ru", 10.624, 12.195, 2.692], ["Ru", 8.231, 11.071, 2.763], ["Ru", 8.44, 13.748, 2.882], ["Ru", 6.009, 12.691, 3.058], ["Ru", 2.724, 1.054, 3.074], ["Ru", 0.329, -0.009, 3.352], ["Ru", 8.873, 2.604, 3.402], ["Ru", 6.652, 4.217, 3.517], ["Ru", 6.485, 1.546, 3.634], ["Ru", 4.256, 3.065, 3.675], ["Ru", 4.479, 5.716, 3.705], ["Ru", 2.072, 4.678, 3.965], ["Ru", 2.288, 7.334, 4.04], ["Ru", 8.19, 6.258, 4.219], ["Ru", 8.416, 8.892, 4.274], ["Ru", 6.234, 10.403, 4.293], ["Ru", 6.009, 7.733, 4.294], ["Ru", 3.831, 9.399, 4.656], ["Ru", 4.056, 12.022, 4.742], ["Ru", 7.818, 12.359, 4.911], ["Ru", 9.992, 10.944, 4.973], ["Ru", 10.193, 13.542, 5.094], ["Ru", 4.441, 0.829, 5.197], ["Ru", 5.563, 14.041, 5.335], ["Ru", 2.293, 2.383, 5.364], ["Ru", 8.347, 4.036, 5.569], ["Ru", 5.965, 3.058, 5.727], ["Ru", 3.847, 4.444, 5.831], ["Ru", 8.161, 1.365, 5.839], ["Ru", 4.079, 7.132, 5.933], ["Ru", 6.219, 5.632, 5.974], ["Ru", 1.555, 6.173, 6.219], ["Ru", 5.972, 9.108, 6.389], ["Ru", 10.215, 8.823, 6.392], ["Ru", 6.029, 11.685, 6.605], ["Ru", 7.883, 7.753, 6.772], ["Ru", 3.542, 10.871, 6.957], ["Ru", 8.175, 13.196, 7.113], ["Ru", 4.142, 13.353, 7.305], ["Ru", 1.748, 3.881, 7.34], ["Ru", 5.556, 1.361, 7.424], ["Ru", 8.424, 10.592, 7.524], ["Ru", 2.949, 0.748, 7.717], ["Ru", 7.495, 3.079, 7.885], ["Ru", 3.581, 5.511, 7.936], ["Ru", 4.176, 8.716, 7.979], ["Ru", 8.043, 5.558, 8.077], ["Ru", 10.263, 12.427, 8.224], ["Ru", 3.836, 3.034, 8.478], ["Ru", 9.627, 7.438, 8.653], ["Ru", 6.121, 10.069, 8.673], ["O", 3.204, 7.248, 8.683], ["Ru", 7.624, 0.676, 8.747], ["Ru", 5.765, 4.807, 8.905], ["Ru", 6.662, 12.534, 9.014], ["Ru", 10.534, 9.995, 9.082], ["Ru", 6.311, 7.432, 9.288], ["Ru", 1.328, 2.36, 9.29], ["Ru", 8.654, 14.152, 9.545], ["Ru", 4.242, 11.648, 9.572], ["Ru", 1.871, 4.956, 9.741], ["Ru", 8.212, 9.151, 9.87], ["Ru", 5.88, 2.403, 9.926], ["Ru", 4.953, 14.131, 10.053], ["Ru", 8.825, 11.653, 10.28], ["Ru", 3.913, 6.569, 10.337], ["Ru", 7.848, 4.075, 10.349], ["Ru", 4.526, 9.163, 10.549], ["Ru", 3.465, 1.561, 10.619], ["Ru", 8.431, 6.622, 10.769], ["Ru", 10.841, 13.308, 10.776], ["Ru", 4.111, 4.062, 10.986], ["Ru", 6.454, 10.864, 11.085], ["Ru", 8.043, 1.587, 11.236], ["Ru", 2.101, 8.31, 11.246], ["Ru", 6.084, 5.788, 11.429], ["Ru", 7.122, 13.366, 11.511], ["Ru", 2.745, 10.844, 11.624], ["Ru", 1.696, 3.294, 11.725], ["Ru", 6.668, 8.321, 11.862], ["Ru", 5.64, 0.794, 11.993], ["Ru", 4.705, 12.527, 12.166], ["Ru", 2.322, 5.826, 12.196], ["Ru", 8.646, 10.006, 12.356], ["Ru", 6.295, 3.321, 12.384], ["Ru", 1.889, 0.797, 12.598], ["Ru", 4.286, 7.532, 12.668], ["Ru", 9.319, 12.533, 12.801], ["Ru", 8.255, 5.005, 12.88], ["Ru", 4.931, 10.055, 13.056], ["Ru", 3.876, 2.498, 13.092], ["Ru", 8.888, 7.533, 13.26], ["Ru", 7.82, 0.001, 13.319], ["Ru", 4.527, 5.022, 13.505], ["Ru", 6.91, 11.735, 13.565], ["Ru", 8.482, 2.527, 13.745], ["Ru", 2.526, 9.229, 13.749], ["Ru", 6.492, 6.722, 13.98], ["Ru", 4.102, 0.028, 13.99], ["Ru", 3.181, 11.753, 14.177], ["Ru", 2.122, 4.211, 14.245], ["Ru", 7.136, 9.247, 14.398], ["Ru", 6.072, 1.723, 14.476], ["Ru", 2.76, 6.752, 14.657], ["Ru", 5.157, 13.442, 14.684], ["Ru", 6.716, 4.248, 14.889], ["Ru", 9.106, 10.944, 14.899], ["Ru", 2.345, 1.733, 15.113], ["Ru", 4.731, 8.442, 15.145], ["Ru", 9.759, 13.471, 15.325], ["Ru", 8.682, 5.931, 15.37], ["Ru", 5.38, 10.967, 15.557], ["Ru", 4.315, 3.427, 15.607]], "upper_crystal": {"fills_the_heights_above_A": 15.69, "vectors_A": [[-8.3278, 0.0, 0.0], [-3.4715, -14.2352, 0.0], [-4.3766, -2.5046, 0.2277]], "atoms_A": [["Ru", 10.866, 9.23, 13.774], ["Ru", 9.336, 8.459, 15.785]]}}, "notes_on_the_results": {"doubts": ["The host has changed its form, which the added resistance includes. With the guests taken out again, r²SCAN relaxes it to 0.03 eV a repeat above the clean form, where it has 0.64 fΩ m² against the clean form's 0.662."]}, "run_times": ["relaxations of the guest in the boundary's holes, on the learned potential PET-MAD (272 atoms): 1,185 s on 32 vCPUs (AMD EPYC).", "r²SCAN relaxation of the boundary with its guest, in our DFT code (272 atoms): 22 s on one H200.", "r²SCAN single points of the grains' perfect crystals, in our DFT code, 2 runs (2 atoms): 7 to 12 s each on one H200.", "r²SCAN relaxation of the clean boundary, in our DFT code (270 atoms): 11 s on one H200.", "relaxations of the guest in the perfect crystal's holes, on the learned potential PET-MAD (145 atoms): 95 s on 16 vCPUs (Intel Xeon).", "r²SCAN relaxation of the guest in the perfect crystal, in our DFT code, 3 runs (144 to 145 atoms): 184 to 344 s each on 16 vCPUs (AMD EPYC).", "r²SCAN single point of the perfect supercell, in our DFT code (144 atoms): 56 s on 16 vCPUs (AMD EPYC).", "r²SCAN single point of the guest in the perfect crystal, in our DFT code (145 atoms): 90 s on one H200.", "r²SCAN single point of the perfect supercell, in our DFT code (144 atoms): 72 s on one H200.", "PBEsol relaxation of the bulk, in our DFT code (2 atoms): 8 s on 16 vCPUs (AMD EPYC).", "PBEsol single point of the guest in the perfect crystal, in our DFT code (145 atoms): 56 s on one H200.", "PBEsol single point of the perfect supercell, in our DFT code (144 atoms): 40 s on one H200.", "RPBE relaxation of the bulk, in our DFT code (2 atoms): 9 s on 16 vCPUs (AMD EPYC).", "RPBE single point of the guest in the perfect crystal, in our DFT code (145 atoms): 57 s on one H200.", "RPBE single point of the perfect supercell, in our DFT code (144 atoms): 44 s on one H200.", "r²SCAN single point of the bicrystal with its guests, in our DFT code (272 atoms): 176 s on one H200.", "PBEsol single point of the bicrystal with its guests, in our DFT code (272 atoms): 89 s on one H200.", "PBEsol single points of the grains' perfect crystals, in our DFT code (2 atoms): 11 s on one H200.", "RPBE single point of the bicrystal with its guests, in our DFT code (272 atoms): 89 s on one H200.", "RPBE single points of the grains' perfect crystals, in our DFT code (2 atoms): 26 s on one H200.", "r²SCAN single point of the bicrystal, in our DFT code (270 atoms): 165 s on one H200.", "PBEsol single point of the bicrystal, in our DFT code (270 atoms): 92 s on one H200.", "RPBE single point of the bicrystal, in our DFT code (270 atoms): 92 s on one H200.", "r²SCAN transmission in our DFT code, 3 runs (399 to 400 atoms): 454 to 461 s each on one H200.", "PBEsol transmission in our DFT code, 2 runs (399 to 400 atoms): 392 to 405 s each on one H200.", "LAK transmission in our DFT code, 2 runs (399 to 400 atoms): 501 to 567 s each on one H200.", "r²SCAN relaxation of the boundary with its guests taken out again, in our DFT code (270 atoms): 22 s on one H200."]}